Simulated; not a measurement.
{"formula": "Cs2KNp3S8", "space_group": "R3m", "property": "Bader charges", "method": {"name": "r²SCAN+rVV10, with Bader's analysis of the density", "program": "our DFT code", "known_error": "In our tests on over 100 crystals, our DFT code's and VASP's mean charges of an element differed by 0.01 e in the median, and by about 0.3 e at most, in perchlorates, where our DFT code's match a calculation with all the electrons."}, "notes": ["Sites are numbered by element in the order of the structure's list, and are given only where an element's atoms differ by 0.05 e or more.", "A range is over the atoms of one site, which the magnetic order or its distortion makes unlike.", "A Bader charge is not an oxidation state: in a salt it's usually smaller, and in an alloy it also counts how the atoms share the space.", "Our own script averages the atoms' charges, and gives any maximum of the density on a bond between two like atoms of a non-metal or metalloid to those atoms.", "The values leave out spin–orbit coupling.", "The remaining notes are on the crystal's structure and ground state.", "A partly filled 5f shell has several states in r²SCAN, and a calculation can end in one that is up to 0.1 eV per atom above the lowest, with another gap and another ranking of the magnetic orders.", "The ground state's moments on neptunium are the spins alone, without the orbital moments that spin–orbit coupling brings. The real moments on neptunium, and their order, may be quite different, or they may vanish.", "r²SCAN puts the filled 5f levels of neptunium too high and the empty ones too low, so the real gap may be much wider than r²SCAN's.", "r²SCAN+rVV10 can choose the wrong magnetic order, or give one to a crystal that really has none."], "caution": "The crystal's structure or ground state is in some doubt; see the notes after the results.", "values": {"mean_charges_e": {"Cs": 0.81, "K": 0.85, "Np": 2.05, "S": -1.08}, "charges_of_unlike_sites_e": {"S1": -1.13, "S2": -1.17, "S3": {"from": -1.07, "to": -1.02}, "S4": {"from": -1.11, "to": -1.05}}, "mean_basin_volumes_Å3": {"Cs": 39.4, "K": 23.6, "Np": 19.3, "S": 34.7}}, "structure": {"cell": {"a": 8.152, "c": 24.34}, "sites": [["Cs", "3a", 0, 0, 0], ["Cs", "3a", 0, 0, 0.3606], ["K", "3a", 0, 0, 0.6266], ["Np", "9b", 0.1662, 0.8338, 0.8328], ["S", "3a", 0, 0, 0.2237], ["S", "3a", 0, 0, 0.7712], ["S", "9b", 0.1509, 0.8491, 0.1106], ["S", "9b", 0.1815, 0.8185, 0.5568]], "relaxed_in": "r²SCAN+rVV10", "starting_structure": "a calculated one from the Alexandria database"}, "ground_state": {"method": "r²SCAN+rVV10", "program": "our DFT code", "energy_above_hull_meV_per_atom": 101, "magnetic_order": "ferromagnetic", "kind_of_order_is_decided_in_this_method": false}, "notes_on_the_results": {"notes": ["The basins leave out 6% of the cell, where the density is under 0.001 electrons per bohr³.", "The remaining notes are on the crystal's structure and ground state.", "The magnetic order is undecided, since an order that lay near or below parallel spins in rougher runs has no final run on this structure.", "A distortion to a lower symmetry strains the crystal by up to 1.2% and shifts atoms by up to 0.09 Å, which is averaged out in the structure that is given."]}, "run_times": {"this_property": ["Our DFT code, r²SCAN+rVV10 single point with Bader charges, with its SCF unconverged (28 atoms, 48 k-points, spin-polarised): 12 min on 16 vCPUs (AMD EPYC).", "Our DFT code, r²SCAN+rVV10 single point with Bader charges (28 atoms, 48 k-points, spin-polarised): 27 min on 32 vCPUs (Intel Xeon).", "Together these used 18 vCPU-hours."]}}